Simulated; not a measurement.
{"formula": "SrZnBr4", "space_group": "I4_1/a", "property": "refractive index and optical absorption", "method": {"name": "r²SCAN+rVV10 by independent particles, moved to HSE06's gap, without excitons, local fields, phonons or spin–orbit coupling", "program": "dft", "known_error": "In our tests on 54 crystals with direct gaps over 1.2 eV, it missed the refractive index measured below the gap by 3% on average, while Abbe numbers were about a quarter too high, and absorption near the edge was often only half the measured."}, "notes": ["The onsets rest on HSE06's gap, which is too narrow in such halides, and leave out excitons, which lower a real edge and so take back part of that error. In our tests on five, that gap lay from 1.5 eV under the measured edge of absorption to 0.3 above it.", "The remaining notes are on the crystal's structure and ground state.", "The gap of a halide in r²SCAN+rVV10 is typically 25 to 35% too narrow, by our tests."], "caution": "Some of these results are doubtful; see the notes after them.", "values": {"refractive_index_at_long_wavelengths": 1.88, "electronic_permittivity": 3.53, "refractive_index_at_589_nm": 1.92, "refractive_index_at_589_nm_by_polarisation": {"across c": 1.93, "along c": 1.9}, "birefringence_at_long_wavelengths": 0.024, "birefringence_at_589_nm": 0.027, "abbe_number": 31, "onset_of_direct_absorption_at_1_per_μm_eV": 4.74, "onset_above_band_gap_eV": 0.04, "onset_of_direct_absorption_at_10_per_μm_eV": 5.28, "direct_absorption_at_589_nm_per_μm": 0, "efficiency_of_an_ideal_solar_cell_0.5_μm_thick_by_direct_absorption_percent": 0.0}, "structure": {"origin_choice": 2, "cell": {"a": 6.832, "c": 15.165}, "sites": [["Sr", "4a", 0, 0.25, 0.125], ["Zn", "4b", 0, 0.25, 0.625], ["Br", "16f", 0.1596, 0.0084, 0.2927]], "relaxed_in": "r²SCAN+rVV10", "starting_structure": "a calculated one, made by putting other elements into a structure from the Materials Project or the Crystallography Open Database and relaxing it with the learned potential PET-OMat"}, "ground_state": {"method": "r²SCAN+rVV10", "program": "dft", "energy_above_hull_meV_per_atom": 13, "magnetic_order": "none"}, "notes_on_the_results": {"notes": ["Every transition is moved up by 0.66 eV, which makes the least direct gap 4.70 eV, as in HSE06. That is also its band gap.", "The transition across r²SCAN+rVV10's least direct gap, at Γ, is allowed: its Kane energy 2|p|²/m is 3.75 eV, as a mean over polarisations (5.6 across c and 0.00 along c). That is summed over the 2 transitions within about 0.03 eV of the lowest.", "Some polarisation reaches 1 per μm at 4.72 eV, and at 4.94 eV all of them do, a spread of 0.22 eV. By axis, it is first reached at 4.72 eV across c and 4.94 eV along c.", "Up to 12 eV, the mean ε₂, smoothed by 0.1 eV, has peaks of 2.8 at 6.2 eV and 6.7 at 8.1 eV.", "Spin–orbit coupling, which is left out, narrows the least direct gap by 0.13 eV, and may move the onsets by as much.", "The remaining notes are on the crystal's structure and ground state.", "The crystal lies 13 meV per atom above another structure of this formula, one built by analogy with a form of BaZnCl₄, in space group Pnna."]}, "run_times": {"this_property": ["HSE06 single point with band energies (12 atoms, 16 k-points, bands at 3 k-points): 19 s on 16 vCPUs (Intel Xeon).", "r²SCAN+rVV10 single point with independent-particle optics (12 atoms, 4×4×4 k-mesh, 123 bands, k·p interpolation between the k-points): 56 s on 4 vCPUs (Intel Xeon).", "r²SCAN+rVV10 single point with independent-particle optics (12 atoms, 4×4×4 k-mesh, 1 k-point for the optics, 41 empty bands): 32 s on 4 vCPUs (Intel Xeon).", "Together these used 11 vCPU-minutes."]}}